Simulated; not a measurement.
{"formula": "YbRu2Si2", "space_group": "I4/mmm", "property": "magnetic moments under pressure", "method": {"name": "r²SCAN, from cells of slightly less and more volume with the shape and atoms relaxed, at 0 K", "program": "dft", "known_error": "In our tests of r²SCAN on three strongly magnetic metals, the net moment's fall with pressure was within 12% of the measured one in two of them, but three times too small in YFe₂, and in 29 crystals whose d ln m/d ln V was 1 or more, another meta-GGA found no magnetic order in half, and typically differed by a factor of two in the rest."}, "notes": ["The values leave out spin–orbit coupling.", "The remaining notes are on the crystal's structure and ground state.", "r²SCAN binds trivalent Yb too weakly, by about 0.6 eV for each Yb atom beyond its usual error, and divalent YbCl₂ by 0.4, in our tests against measurement. It also puts Yb's filled 4f levels too high, which narrows the gap of a compound of divalent Yb or closes it."], "caution": "The crystal's structure or ground state is in some doubt; see the notes after the results.", "structure": {"cell": {"a": 4.167, "c": 9.524}, "sites": [["Yb", "2a", 0, 0, 0], ["Ru", "4d", 0, 0.5, 0.25], ["Si", "4e", 0, 0, 0.3664]], "relaxed_in": "r²SCAN", "starting_structure": "a calculated one from the Materials Project"}, "values": {"log_moment_slope_with_log_volume": null, "hydrostatic_bulk_modulus_GPa": null}, "ground_state": {"method": "r²SCAN", "program": "dft", "energy_above_hull_meV_per_atom": 0, "magnetic_order": "antiferromagnetic"}, "notes_on_the_results": {"notes": ["The moments end in another state, even with no strain, so the numbers that follow may be far off, and don't count as results. With 2% less and more volume (steps of 0.02 in ln V), and the shape and atoms relaxed, in the same magnetic order, the pressure changes by +3.03 and −2.69 GPa, which is a bulk modulus of 143 GPa. Each 1% of volume changes a by 0.27% and c by 0.46%. The integral of the spin density's size, which is 0.09 μB per atom, changes by −5.02% when squeezed and by −8.88% when stretched, but some spins turn over, so no slope is given.", "The remaining notes are on the crystal's structure and ground state.", "DFT often gives a metal weak moments that the real one lacks, so this one's may not be real.", "Spin–orbit coupling takes the ground state's density of states at the Fermi level from 1.16 to 1.77 per eV per atom. So large a change may come from a sharp peak, and is then unreliable.", "Spin–orbit coupling takes the ground state's largest spin moment from 0.36 to 0.24 μB."]}, "run_times": {"this_property": ["r²SCAN relaxation in a fixed cell, with its SCF unconverged, 6 runs (10 atoms, 576 k-points, spin-polarised): 2.6 to 3.2 min each on 16 vCPUs (AMD EPYC), summing to 18 min.", "r²SCAN relaxation in a fixed cell, 6 runs (10 atoms, 576 k-points, spin-polarised): from 8.6 min (3 steps) to 17 min (4 steps) on 32 vCPUs (AMD EPYC), summing to 78 min.", "r²SCAN relaxation in a fixed cell, 3 runs (10 atoms, 576 k-points, spin-polarised): from 4.7 min (3 steps) to 6.7 min (4 steps) on 16 vCPUs (AMD EPYC), summing to 16 min.", "Together these used 50 vCPU-hours."]}}